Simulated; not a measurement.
{"formula": "SrCa2LaTe4", "space_group": "P2/m", "property": "surface energy and work function", "of": {"face": "(1 1 1)", "termination": "SrCa2LaTe4, with SrCa2LaTe4 at 3.22 Å beneath it as cut"}, "method": {"name": "r²SCAN+rVV10 on a slab", "program": "dft", "known_error": "In our r²SCAN tests, work functions were 0.2 eV too low on average and up to 0.7 (37 faces of 16 crystals), and five elements' mean surface energies within 21% of measurement; compounds' are untested."}, "notes": ["The surface stress is rough: in our test on one face of a metal, it went from 0.8 to 1.9 N/m with the mesh and the thickness.", "The cut breaks 4.8 Ca–Te (3.16 to 3.18 Å), 2.4 La–Te (3.26 Å) and 2.4 Sr–Te (3.28 Å) bonds per nm², for the two new faces together.", "The slab is bare and stoichiometric. A learned potential (PET-OMat) chose its cut and starting positions, from which r²SCAN+rVV10 relaxed it. A reconstruction may have been missed, and no other thickness was tried.", "The values leave out spin–orbit coupling."], "values": {"surface_energy_J_per_m2": 0.48, "work_function_eV": 2.65, "tensile_surface_stress_averaged_over_directions_N_per_m": 0.8, "outer_atoms_move_out_from_slab_middle_A": {"Te": 0.11, "Ca": -0.15, "Sr": -0.05, "La": -0.22}}, "structure": {"cell": {"a": 7.888, "b": 4.537, "c": 7.909, "beta": 109.31}, "sites": [["Sr", "1a", 0, 0, 0], ["Ca", "1e", 0.5, 0.5, 0], ["Ca", "1g", 0.5, 0, 0.5], ["La", "1f", 0, 0.5, 0.5], ["Te", "2m", 0.2602, 0, 0.7516], ["Te", "2n", 0.2611, 0.5, 0.2565]], "relaxed_in": "r²SCAN+rVV10", "starting_structure": "a calculated one from the Alexandria database", "slab": {"atoms": 32, "thickness_A": 12.9, "surface_cell": {"a": 9.1, "b": 9.12, "gamma": 90.0}}}, "ground_state": {"method": "r²SCAN+rVV10", "program": "dft", "energy_above_hull_meV_per_atom": 37, "magnetic_order": "none"}, "run_times": {"this_property": ["The learned potential PET-OMat, first guess at the structure, which DFT may not use (8 atoms): 11 s on 4 vCPUs (AMD EPYC).", "The learned potential PET-OMat, screening and relaxations of candidate slabs, 3 runs (at most 112 atoms): from 13 s (1 face) to 2.3 min (14 faces) on 16 vCPUs (AMD EPYC), summing to 2.9 min.", "r²SCAN+rVV10 relaxation in a fixed cell, 3 runs (cell with vacuum): from 18 s (16 atoms, 32 k-points, 4 steps) to 2.0 min (32 atoms, 20 k-points, 5 steps) on 16 vCPUs, summing to 3.8 min.", "r²SCAN+rVV10 single point, 6 runs: from 13 s (8 atoms, 792 k-points) to 64 s (32 atoms, 36 k-points, cell with vacuum) on 16 vCPUs, summing to 4.6 min.", "Together these used 3.0 vCPU-hours.", "These runs were for 3 cuts of its faces together."]}}